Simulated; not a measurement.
{"formula": "MnFe2Br8", "space_group": "C2/m", "property": "effective masses", "method": {"name": "r²SCAN+U+rVV10 without spin–orbit coupling or phonons, as the bare bands' conductivity masses, averaged over each edge's carriers at 300 K", "program": "The DFT code and BoltzTraP2 26.3.1"}, "notes": ["A carrier's mass is the harmonic mean over directions.", "The distance to the next band is the least at one k-point, among the states within 0.1 eV of the edge.", "The moments are held in their order, which a real crystal may have lost at 300 K. Another order, even of nearly the same energy, can halve or double a heavy mass.", "Values are capped at 50 mₑ. A heavier mass is only rough, and the interpolation's noise can make it far too light.", "These masses can depend strongly on the U, and with the same U two codes differed by a quarter in one of our tests. Real carriers in such a crystal may hop as small polarons, which are left out.", "The remaining notes are on the crystal's structure and ground state.", "In our tests on five chlorides and bromides, the gap in r²SCAN with a U was up to 1.5 eV too narrow.", "r²SCAN+U+rVV10 can choose the wrong magnetic order, or give one to a crystal that really has none."], "caution": "Some of these results are doubtful; see the notes after them.", "values": {"electron_mass_mₑ": 18, "electron_masses_by_direction_mₑ": {"along b": 9.5, "along c": 19, "normal to the bc plane": "over 50"}, "electron_density_of_states_mass_mₑ": 9.3, "effective_density_of_conduction_states_at_300_K_per_cm3": 7.1e+20, "distance_to_the_next_conduction_band_of_its_spin_eV": 0.0, "hole_mass_mₑ": 46, "hole_masses_by_direction_mₑ": {"along [10−1]": 27, "along b": 49, "at 23° from the normal to the ab plane": "over 50"}, "hole_density_of_states_mass_mₑ": 12, "effective_density_of_valence_states_at_300_K_per_cm3": 1.1e+21, "distance_to_the_next_valence_band_of_its_spin_eV": 0.12}, "structure": {"cell": {"a": 13.366, "b": 7.873, "c": 6.321, "beta": 92.73}, "sites": [["Mn", "2a", 0, 0, 0], ["Fe", "4i", 0.1743, 0, 0.6242], ["Br", "4i", 0.1705, 0, 0.2491], ["Br", "4i", 0.3396, 0, 0.7401], ["Br", "8j", 0.0843, 0.2352, 0.7594]], "relaxed_in": "r²SCAN+U+rVV10 (U = 1.7 eV on Mn and 2.5 eV on Fe)", "starting_structure": "a calculated one from the Alexandria database"}, "ground_state": {"method": "r²SCAN+U+rVV10", "program": "dft", "energy_above_hull_meV_per_atom": 43, "magnetic_order": "antiferromagnetic"}, "notes_on_the_results": {"notes": ["Electrons: 9.51 mₑ along b, 18.6 along c and 96 normal to the bc plane, with a harmonic mean of 17.7. Their density-of-states mass, with all bands and valleys, is 9.29 mₑ. At the edge's own wavevector, the next band of its spin lies 0.06 eV higher. Among the states within 0.1 eV of the edge, that vertical distance falls to zero.", "Holes: 26.7 mₑ along [10−1], 48.9 along b and 140 at 23° from the normal to the ab plane, with a harmonic mean of 46.2. Their density-of-states mass, with all bands and valleys, is 12.3 mₑ. At the edge's own wavevector, the next band of its spin lies 0.23 eV lower. Among the states within 0.1 eV of the edge, that vertical distance falls to about 0.12 eV.", "The magnetic cell is twice as large as the crystal's primitive cell. That folds the bands, so the next band can be the same one, brought from another wavevector.", "The remaining notes are on the crystal's structure and ground state.", "The crystal's relaxation moved far from the starting structure."], "on_the_method": {"known_error": "We have no test on magnets or on bands as narrow as its electrons' and holes', whose masses depend strongly on the functional and the U, and whose real carriers often hop as small polarons."}}, "run_times": {"this_property": ["r²SCAN+U+rVV10 single point with band energies, 4 runs (22 atoms, 72 k-points, spin-polarised): from 74 s (bands at 28 k-points) to 2.9 min (bands at 320 k-points) on 16 vCPUs (Intel Xeon), summing to 7.6 min.", "BoltzTraP2, band interpolation and Boltzmann transport (22 atoms, 36 bands, 165 irreducible k-points): 8 s on 4 vCPUs (Intel Xeon).", "Together these used 2.0 vCPU-hours."]}}